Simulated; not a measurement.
{"formula": "ZrS2", "space_group": "P6_3mc", "property": "self-trapping of a carrier as a small polaron", "of": {"carrier": "electron"}, "method": {"name": "r²SCAN+rVV10 supercell at one k-point, searched from several distortions in PBEsol, with the carrier's self-interaction avoided by taking its energy from an orbital of the distorted, neutral cell and its forces from a run with a twentieth of it", "program": "VASP 6.6.1, with our DFT code for the permittivities", "known_error": "In 34 cases in oxides and halides, of which only three were free holes, it agreed with measurement on whether a carrier traps itself."}, "notes": ["A starting distortion around a single atom was calculated for Zr, and for no other element.", "The remaining notes are on the crystal's structure and ground state.", "The gap in r²SCAN+rVV10 is typically 20 to 30% too narrow, by our tests."], "values": {"trapping_energy_eV": 0.0}, "structure": {"cell": {"a": 3.677, "c": 11.854}, "sites": [["Zr", "2b", "1/3", "2/3", 0], ["S", "2a", 0, 0, 0.1216], ["S", "2b", "1/3", "2/3", 0.3785]], "relaxed_in": "r²SCAN+rVV10", "starting_structure": "a calculated one from the Open Quantum Materials Database"}, "ground_state": {"method": "r²SCAN+rVV10", "program": "our DFT code", "energy_above_hull_meV_per_atom": 0, "magnetic_order": "none"}, "notes_on_the_results": {"notes": ["The supercell has 54 atoms, and its images lie 11.0 Å apart. In that cell, at one mean-value k-point, away from Γ, VASP relaxed two starting distortions with PBEsol, in which none bound the electron, and then the likeliest of them with r²SCAN+rVV10. In r²SCAN+rVV10, at that k-point, the undistorted cell's lowest empty orbital is 80% on Zr and 20% on S, counting only what lies within spheres about the atoms, which would miss much of it if it is s-like.", "No self-trapped electron was found. From the likeliest starting structure it spread too far to count as localised in both functionals, even when the forces that it exerts on the atoms were artificially increased. So the trapping energy is given as 0. A large polaron, wider than the cell, isn't ruled out."]}, "run_times": {"this_property": ["Our DFT code, r²SCAN single point, 2 runs (6 atoms): 6 s (72 k-points) and 8 s (400 k-points) on 4 vCPUs (AMD EPYC).", "Our DFT code, r²SCAN single point with band energies, 3 runs (6 atoms, 72 k-points): from 6 s (bands at 24 k-points) to 9 s (bands at 64 k-points) on 4 vCPUs (AMD EPYC), summing to 22 s.", "Our DFT code, r²SCAN DFPT Γ-point phonons, permittivity and Born charges with their ground state (6 atoms, 192 k-points, 576-point k-mesh for the density and further k-points of its own for the field's response): 22 s on 16 vCPUs (AMD EPYC)."]}}